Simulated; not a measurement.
{"formula": "Mg6IrAu5", "space_group": "Cmmm", "property": "Mössbauer parameters", "of": {"nucleus": "193Ir"}, "method": {"name": "r²SCAN", "program": "dft", "known_error": "These runs use's own PAW data, which differ from the ground state's."}, "notes": ["Spin–orbit coupling is left out, which can move the gradients at and beside Ir and Au. In our tests it moved some heavy elements' by next to nothing, and Bi's in Bi₂Se₃ by over half."], "values": {"sites": {"Ir": {"isomer_shift_mm_per_s": -0.14, "quadrupole_splitting_mm_per_s": 0.56, "Vzz_1e21_V_per_m2": 3.36, "asymmetry": 0.73, "Vzz_axis": "along a"}}}, "structure": {"cell": {"a": 4.65, "b": 14.008, "c": 6.25}, "sites": [["Mg", "4k", 0, 0, 0.2432], ["Mg", "8n", 0, 0.3379, 0.2441], ["Ir", "2b", 0.5, 0, 0], ["Au", "2c", 0.5, 0, 0.5], ["Au", "4i", 0, 0.1652, 0], ["Au", "4j", 0, 0.171, 0.5]], "relaxed_in": "r²SCAN", "starting_structure": "a calculated one from the Alexandria database"}, "ground_state": {"method": "r²SCAN", "program": "dft", "energy_above_hull_meV_per_atom": 20, "magnetic_order": "none"}, "notes_on_the_results": {"notes": ["The parameters are for atoms at rest. Velocities are for the γ ray of 73 keV. The splitting has the sign of eQVzz, for the ground level's tabulated quadrupole moment Q of +751 mb (Stone, IAEA, INDC(NDS)-0833, 2021).", "At Ir, a coarser mesh of k-points changes the quadrupole splitting by 0.09 mm/s.", "By Löwdin's projections in the DFT code, Ir's d orbitals hold 8.74 electrons, and dxy + dx²−y² − (dxz + dyz)/2 − dz² is −0.05, with z along the axis of Vzz. These counts move charge from anions to cations, so they compare only between sites with like neighbours, and to about 0.03 electron. A positive imbalance makes Vzz more positive, but uneven p orbitals, which aren't counted, often outweigh it.", "The isomer shift is against Ir metal, from the density at the nucleus by a straight line that is fitted to the measured shifts of 7 sites. So few sites make the known error itself unsure, and five of them are complex ions, which we calculated in salts of our own choice."]}, "run_times": {"this_property": ["r²SCAN single point with electric field gradients (12 atoms, 900 k-points): 2.2 min on 4 vCPUs (Intel Xeon).", "r²SCAN single point with electric field gradients on a coarser k-mesh as a check (12 atoms, 432 k-points): 60 s on 4 vCPUs (Intel Xeon).", "r²SCAN single point (12 atoms, 432 k-points): 52 s on 4 vCPUs (AMD EPYC).", "Together these used 16 vCPU-minutes."]}}